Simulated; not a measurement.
{"formula": "Mn4Se2S3", "space_group": "C2/m", "property": "electric field gradients and quadrupole couplings", "method": {"name": "r²SCAN", "program": "dft", "known_error": "In our tests on 74 crystals, none a known magnet or with a U, 83 quadrupole couplings lay typically 10% from the measured ones, but small ones can be far off, and in four salts with nearly degenerate d orbitals Fe's Mössbauer splittings were mostly 1.6 to 3 times too large."}, "notes": ["The gradients are for atoms at rest. Vzz is the tensor's principal value of largest size. A coupling is the size of eQVzz/h, for the isotope's tabulated quadrupole moment Q (Stone, IAEA, INDC(NDS)-0833, 2021). A site's number counts its element's sites in the structure's order.", "The gradients are those of the magnetic state, whose order, uneven filling of the orbitals or slight distortion can give a site a gradient or an asymmetry that the structure's symmetry forbids. Where it makes a site's atoms differ, the largest is given. An NQR line leaves out the hyperfine field of that order, which would split it.", "The remaining notes are on the crystal's structure and ground state.", "Without a U, r²SCAN can turn an insulating sulfide or selenide with moments into a metal, as r²SCAN did GaV₄S₈ in our tests, though most such metals had no gap in HSE06 either.", "r²SCAN can give a metal moments that are too large, or that the real one lacks, and can choose the wrong order.", "r²SCAN's large moments on Mn made several metals' volumes over 5% too large in our tests."], "caution": "Some of these results are doubtful; see the notes after them.", "structure": {"cell": {"a": 12.07, "b": 3.57, "c": 8.985, "beta": 118.25}, "sites": [["Mn", "4i", 0.2015, 0, 0.2972], ["Mn", "4i", 0.3977, 0, 0.1013], ["Se", "4i", 0.399, 0, 0.6062], ["S", "2a", 0, 0, 0], ["S", "4i", 0.2108, 0, 0.8133]], "relaxed_in": "r²SCAN", "starting_structure": "a calculated one from the Alexandria database"}, "values": {"sites": {"Mn1": {"Vzz_1e21_V_per_m2": 1.96, "asymmetry": 0.11, "Vzz_axis": "along its bonds to S and Se", "isotope": "55Mn", "quadrupole_coupling_size_MHz": 15.7, "highest_NQR_line_MHz": 4.69}, "Mn2": {"Vzz_1e21_V_per_m2": -1.92, "asymmetry": 0.22, "Vzz_axis": "along its bonds to S and Se", "isotope": "55Mn", "quadrupole_coupling_size_MHz": 15.3, "highest_NQR_line_MHz": 4.55}, "Se": {"Vzz_1e21_V_per_m2": -4.68, "asymmetry": 0.22}, "S1": {"Vzz_1e21_V_per_m2": -0.75, "asymmetry": 0.84, "isotope": "33S", "quadrupole_coupling_size_MHz": 1.26, "highest_NQR_line_MHz": 0.703}, "S2": {"Vzz_1e21_V_per_m2": -4.15, "asymmetry": 0.13, "isotope": "33S", "quadrupole_coupling_size_MHz": 6.96, "highest_NQR_line_MHz": 3.49}}}, "ground_state": {"method": "r²SCAN", "program": "dft", "energy_above_hull_meV_per_atom": 58, "magnetic_order": "antiferromagnetic"}, "notes_on_the_results": {"notes": ["By Löwdin's projections, Mn1's d orbitals hold 5.35 electrons, and dxy + dx²−y² − (dxz + dyz)/2 − dz² is −0.01, with z along the axis of Vzz; Mn2's d orbitals hold 5.33 electrons, and dxy + dx²−y² − (dxz + dyz)/2 − dz² is −0.02, with z along the axis of Vzz. These counts move charge from anions to cations, so they compare only between sites with like neighbours, and to about 0.03 electron. A positive imbalance makes Vzz more positive, but uneven p orbitals, which aren't counted, often outweigh it.", "At Se, S1 and S2, a coarser mesh of k-points may change the gradient by up to a quarter, or by 0.04 × 10²¹ V/m² where it is small.", "Where the asymmetry is near 1, Vzz's sign and axis say little.", "The remaining notes are on the crystal's structure and ground state.", "In its magnetic order, a distortion strains the crystal by up to 0.6% and shifts atoms by up to 0.02 Å, which is averaged out in the structure that is given."]}, "run_times": {"this_property": ["r²SCAN single point with electric field gradients, 2 runs (18 atoms, spin-polarised): 39 s (270 k-points) and 1.9 min (616 k-points) on 16 vCPUs (AMD EPYC).", "r²SCAN single point (18 atoms, 324 k-points, spin-polarised): 70 s on 16 vCPUs (AMD EPYC).", "Together these used 59 vCPU-minutes."]}}